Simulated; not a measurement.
{"formula": "BaHo2PdO5", "space_group": "P4/mbm", "property": "band gap under pressure", "method": {"name": "r²SCAN, from cells of slightly less and more volume with the shape and atoms relaxed, at 0 K", "program": "our DFT code", "known_error": "In our tests of r²SCAN on nine mostly stiff crystals without moments, the gap's dE/d ln V was on average 1.0 eV from the measured one and its dE/dP 7 meV per GPa, though a soft crystal's error per GPa can be many times that; none of those tests used our PAW files with 4f in the core."}, "notes": ["With 4f held in the core, the band edges are those of the other electrons, and the real crystal may have a 4f level between them.", "The remaining notes are on the crystal's structure and ground state.", "Ho is calculated as trivalent, with its 4f electrons held in the core, so their moment and levels are left out. Its PAW file is pslibrary's, regenerated with an added f projector that was set by agreement with VASP.", "The gap in r²SCAN is usually too narrow, but the 4f levels that are left out, above all Pr's and Tb's, can really lie inside a wide gap, and make the real one narrower still."], "structure": {"cell": {"a": 6.48, "c": 5.847}, "sites": [["Ba", "2a", 0, 0, 0], ["Ho", "4h", 0.1731, 0.6731, 0.5], ["Pd", "2d", 0, 0.5, 0], ["O", "2b", 0, 0, 0.5], ["O", "8k", 0.3592, 0.8592, 0.2603]], "relaxed_in": "r²SCAN", "starting_structure": "a measured one from the Crystallography Open Database"}, "values": {"gap_slope_with_pressure_meV_per_GPa": 19.9, "gap_slope_with_log_volume_eV": -3.02, "least_direct_gap_slope_with_log_volume_eV": -3.18, "hydrostatic_bulk_modulus_GPa": 152}, "ground_state": {"method": "r²SCAN", "program": "our DFT code", "energy_above_hull_meV_per_atom": 3, "band_gap_eV": 2.47, "magnetic_order_without_4f_moments": "none"}, "notes_on_the_results": {"notes": ["With 2% less and more volume (steps of 0.02 in ln V), and the shape and atoms relaxed, the pressure changes by +3.17 and −2.92 GPa, which is a bulk modulus of 152 GPa. Each 1% of volume changes a by 0.36% and c by 0.28%.", "The r²SCAN gap changes by +60 meV when squeezed and by −61 meV when stretched, so dE/d ln V is −3.02 eV and dE/dP is 19.9 meV per GPa.", "The least direct gap changes by +63 meV when squeezed and by −64 meV when stretched, so its dE/d ln V is −3.18 eV and its dE/dP is 20.9 meV per GPa."]}, "run_times": {"this_property": ["Our DFT code, r²SCAN relaxation in a fixed cell, 5 runs (18 atoms, 144 k-points): from 10 s (1 step) to 20 s (4 steps) on 16 vCPUs (AMD EPYC), summing to 69 s.", "Our DFT code, r²SCAN single point with band energies, 3 runs (18 atoms, 36 k-points, bands at 54 k-points): 9 to 13 s each on 16 vCPUs (AMD EPYC), summing to 32 s.", "Together these used 27 vCPU-minutes."]}}